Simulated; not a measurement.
{"formula": "TaV2O6", "space_group": "P4_2/mnm", "property": "magnetic ground state among collinear orders", "method": {"name": "r²SCAN", "program": "dft", "known_error": "On oxides and halides that come out as metals without a U in our tests, it told rightly whether a magnet has a net moment or is an antiferromagnet in 25 of 44, and gave moments to 32 of 38 that have no magnetic order. Its competing phases and elements may have used any of our builds. Put on one zero, their energies agreed within 0.13 meV per atom in nine of ten, but about one magnetic run in fifty ended in another state."}, "notes": ["The moments are spins alone, and a site's is that within a sphere whose radius is about 0.4 of its atom's shortest bond.", "A label such as O2 counts that element's sites, in the structure's order.", "The values with spin–orbit coupling rest on a further run, with no atom moved and the spins started along c. All the others leave it out.", "The polarisation is averaged over about 0.1 eV.", "Without a U, r²SCAN can turn an insulating oxide or halide with moments into a metal.", "r²SCAN can give a metal moments that are too large, or that the real one lacks, and can choose the wrong order."], "caution": "Some of these results are doubtful; see the notes after them.", "values": {"magnetic_order": "ferromagnetic", "kind_of_order_is_decided_in_this_method": true, "net_moment_μB_per_formula_unit": 3.0, "magnetisation_T": 0.37, "site_moments_μB": {"Ta": 0.04, "V": 1.2, "O2": -0.04}, "spin_polarisation_at_fermi_level_percent": 100, "whole_band_gap_of_the_insulating_spin_eV": 3.04, "with_spin_orbit": {"sizes_of_spin_moments_μB": {"V": 1.2}, "net_spin_moment_μB_per_formula_unit": 3.0}, "without_it_on_the_same_k_points": {"sizes_of_spin_moments_μB": {"V": 1.2}, "net_spin_moment_μB_per_formula_unit": 3.0}, "list_of_orders": [{"order": "parallel spins", "energy_meV_per_magnetic_atom": 0}, {"order": "spins opposed in none of the V–V pairs at 3.00 Å, 1/4 at 3.57 Å and half at 4.59 Å", "energy_meV_per_magnetic_atom": 29}, {"order": "spins opposed in all of the V–V pairs at 3.00 Å, none at 3.57 Å and none at 4.59 Å", "energy_meV_per_magnetic_atom": 33}, {"order": "spins opposed in none of the V–V pairs at 3.00 Å, half at 3.57 Å and none at 4.59 Å", "energy_meV_per_magnetic_atom": 41}]}, "structure": {"cell": {"a": 4.591, "c": 8.991}, "sites": [["Ta", "2a", 0, 0, 0], ["V", "4e", 0, 0, 0.333], ["O", "4f", 0.3055, 0.3055, 0], ["O", "8j", 0.298, 0.298, 0.3335]], "relaxed_in": "r²SCAN", "starting_structure": "a calculated one from the Alexandria database"}, "ground_state": {"method": "r²SCAN", "program": "dft", "energy_above_hull_meV_per_atom": 8}, "notes_on_the_results": {"notes": ["By their coarse meshes of k-points, the list's energies can be several meV off.", "This is the lowest state found from 15 collinear starts. The list's distances and energies, per V, are from rougher runs with fewer k-points, on the structure relaxed from parallel spins. With the two compared states relaxed and with the full k-points, the best other state of short period (spins opposed in all of the pairs at 3.00 Å, none at 3.57 Å and none at 4.59 Å) lies 33 meV per V higher. An order that turns over less often, as with two layers up and two down, or unevenly, as with one spin in four, lies closer to parallel spins, at +18.1 meV per V with the full k-points, but isn't counted as the best other state. At least one more order whose period is longer than the shortest in its direction lies closer too, and isn't counted either. The list leaves out further states, from +43 up.", "It is a half-metal, with its gap in the minority spin."]}}